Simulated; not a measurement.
{"formula": "NaBaPdF6", "space_group": "C2", "property": "magnetic ground state among collinear orders", "method": {"name": "r²SCAN", "program": "dft", "known_error": "On insulators without a U in our tests, it told rightly whether a magnet has a net moment or is an antiferromagnet in 124 of 135, missed measured ordered moments by 0.4 μB on average, and gave an order to 9 of 22 that really have none. Its competing phases and elements may have used any of our builds. Put on one zero, their energies agreed within 0.13 meV per atom in nine of ten, but about one magnetic run in fifty ended in another state."}, "notes": ["The moments are spins alone, and a site's is that within a sphere whose radius is about 0.4 of its atom's shortest bond.", "A label such as F3 counts that element's sites, in the structure's order."], "caution": "Some of these results are doubtful; see the notes after them.", "values": {"magnetic_order": "ferromagnetic", "kind_of_order_is_decided_in_this_method": false, "net_moment_μB_per_formula_unit": 1.0, "magnetisation_T": 0.076, "site_moments_μB": {"Pd": 0.61, "F3": 0.12}, "list_of_orders": [{"order": "parallel spins", "energy_meV_per_magnetic_atom": 0}, {"order": "spins opposed in none of the Pd–Pd pairs at 5.55 Å and all at 5.57 Å", "energy_meV_per_magnetic_atom": 0.1}, {"order": "spins opposed in half of the Pd–Pd pairs at 5.55 Å and all at 5.57 Å", "energy_meV_per_magnetic_atom": 0.2}, {"order": "spins opposed in all of the Pd–Pd pairs at 5.55 Å and none at 5.57 Å", "energy_meV_per_magnetic_atom": 0.2}]}, "structure": {"cell": {"a": 5.781, "b": 9.477, "c": 5.571, "beta": 91.39}, "sites": [["Na", "2a", 0, 0, 0], ["Ba", "2b", 0, 0.3255, 0.5], ["Pd", "2a", 0, 0.6578, 0], ["F", "4c", 0.1453, 0.8067, 0.1966], ["F", "4c", 0.1595, 0.5135, 0.1958], ["F", "4c", 0.2049, 0.1458, 0.2369]], "relaxed_in": "r²SCAN", "starting_structure": "a calculated one from the Alexandria database"}, "ground_state": {"method": "r²SCAN", "program": "dft", "energy_above_hull_meV_per_atom": 44}, "notes_on_the_results": {"notes": ["By their coarse meshes of k-points, the list's energies can be several meV off.", "The lowest orders that were compared lie within 1 meV per magnetic atom of each other, so in this method the crystal would order only below about 10 K, if at all, unless other pairs of spins couple more strongly.", "The magnetic order is undecided, since the lowest states are too close to rank with confidence. One of them has opposed spins and no net moment, and the values are for another.", "This is the lowest state found from seven collinear starts. The list's distances and energies, per Pd, are from rougher runs with fewer k-points, on the structure relaxed from parallel spins. With the full k-points, and relaxed only where that promised a gain, the best other state lies 0.1 meV per Pd higher. The gap depends on the order: in r²SCAN and on the same k-points, another state, with opposed spins and no net moment, has a gap that is 0.08 eV wider. The list leaves out further states, from +0.2 up.", "Without a U, the gap in r²SCAN of a compound with moments on an open d shell can be several times too narrow."]}}